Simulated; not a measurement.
{"formula": "Li4CoCl6", "space_group": "Cc", "property": "magnetic ground state among collinear orders", "method": {"name": "r²SCAN+U (U = 2.3 eV on Co)", "program": "dft", "known_error": "On oxides and halides with a U in our tests, it told rightly whether a magnet has a net moment or is an antiferromagnet in 158 of 184, missed measured ordered moments by 0.3 μB on average, and gave an order to 10 of 11 that really have none. Its competing phases and elements may have used any of our builds. Put on one zero, their energies agreed within 0.13 meV per atom in nine of ten, but about one magnetic run in fifty ended in another state."}, "notes": ["The moments are spins alone, and a site's is that within a sphere whose radius is about 0.4 of its atom's shortest bond.", "A label such as Cl2 counts that element's sites, in the structure's order.", "In our tests on five chlorides and bromides, the gap in r²SCAN with a U was up to 1.5 eV too narrow."], "caution": "Some of these results are doubtful; see the notes after them.", "structure": {"cell": {"a": 11.621, "b": 7.039, "c": 12.3, "beta": 105.71}, "sites": [["Li", "4a", 0, 0.0488, 0], ["Li", "4a", 0.1429, 0.3811, 0.5241], ["Li", "4a", 0.1612, 0.1624, 0.8181], ["Li", "4a", 0.324, 0.2437, 0.1612], ["Co", "4a", 0.397, 0.2776, 0.7437], ["Cl", "4a", 0.0221, 0.2108, 0.6332], ["Cl", "4a", 0.0779, 0.1535, 0.3636], ["Cl", "4a", 0.1544, 0.281, 0.0009], ["Cl", "4a", 0.2759, 0.4938, 0.2809], ["Cl", "4a", 0.3381, -0.0027, 0.8008], ["Cl", "4a", 0.3524, 0.2635, 0.5536]], "relaxed_in": "r²SCAN+U (U = 2.3 eV on Co)", "starting_structure": "a calculated one from the Alexandria database"}, "values": {"magnetic_order": "antiferromagnetic", "kind_of_order_is_decided_in_this_method": true, "net_moment_μB_per_formula_unit": 0.0, "site_moments_μB": {"Co": [2.57, -2.57], "Cl2": [0.04, -0.04], "Cl4": [0.05, -0.05], "Cl5": [0.05, -0.05], "Cl6": [0.04, -0.04]}, "list_of_orders": [{"order": "spins opposed in half of the Co–Co pairs at 6.79 Å, half at 6.90 Å and all at 7.24 Å", "energy_meV_per_magnetic_atom": -1.0}, {"order": "spins opposed in half of the Co–Co pairs at 6.79 Å, none at 6.90 Å and half at 7.24 Å", "energy_meV_per_magnetic_atom": -0.9}, {"order": "the ground state's order (spins opposed in none of the Co–Co pairs at 6.79 Å, all at 6.90 Å and all at 7.24 Å)", "energy_meV_per_magnetic_atom": -0.8}, {"order": "spins opposed in half of the Co–Co pairs at 6.79 Å, all at 6.90 Å and half at 7.24 Å", "energy_meV_per_magnetic_atom": -0.7}, {"order": "spins opposed in all of the Co–Co pairs at 6.79 Å, all at 6.90 Å and none at 7.24 Å", "energy_meV_per_magnetic_atom": -0.7}, {"order": "parallel spins", "energy_meV_per_magnetic_atom": 0}]}, "ground_state": {"method": "r²SCAN+U", "program": "dft", "energy_above_hull_meV_per_atom": 56}, "notes_on_the_results": {"notes": ["By their coarse meshes of k-points, the list's energies can be several meV off.", "The crystal's relaxation moved far from the starting structure.", "Spins are parallel out to 6.79 Å, and opposed in all of the Co–Co pairs at 6.90 Å and in none at 7.04 Å. The spins form alternating (001) layers, 5.9 Å apart. With its spins parallel, the net moment is 3.00 μB per formula unit, which counts the spin outside the spheres too.", "This is the lowest state found from 11 collinear starts. The list's distances and energies, per Co, are from rougher runs with fewer k-points, on the structure relaxed from parallel spins. With the full k-points, and relaxed only where that promised a gain, this state lies 0.8 meV per Co below parallel spins. Relaxing this order promised next to no gain, so its structure is the one to which the parallel start relaxed. The order that is lowest in the list has no final run to set against this one, so the pattern of the opposed spins is in doubt. The list leaves out further states, from −0.7 up.", "The electrons with a U may settle in several states, and this is the lowest that a search found in this cell."]}}